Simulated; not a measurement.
{"formula": "B6P", "space_group": "R-3m", "property": "refractive index and optical absorption", "method": {"name": "r²SCAN by independent particles, moved to HSE06's gap, without excitons, local fields, phonons or spin–orbit coupling", "program": "dft", "known_error": "In our tests on 54 crystals with direct gaps over 1.2 eV, it missed the refractive index measured below the gap by 3% on average, while Abbe numbers were about a quarter too high, and absorption near the edge was often only half the measured."}, "notes": ["The onsets share the error of HSE06's gap. In our tests on 150 semiconductors to which it gave 1 to 4 eV, HSE06 missed the measured gap by 0.3 eV on average, and was up to about 1 eV too narrow in ionic ones.", "Coordinates of k are in the reciprocal axes of the conventional cell.", "The remaining notes are on the crystal's structure and ground state.", "The gap in r²SCAN is typically 20 to 30% too narrow, by our tests."], "structure": {"cell": {"a": 5.98, "c": 11.829}, "sites": [["B", "18h", 0.1046, 0.8954, 0.3826], ["B", "18h", 0.1555, 0.8445, 0.5284], ["P", "6c", 0, 0, 0.0948]], "relaxed_in": "r²SCAN", "starting_structure": "a calculated one from the Materials Project"}, "values": {"refractive_index_at_long_wavelengths": 2.65, "electronic_permittivity": 7.02, "refractive_index_at_589_nm": 2.74, "refractive_index_at_589_nm_by_polarisation": {"across c": 2.72, "along c": 2.77}, "birefringence_at_long_wavelengths": 0.036, "birefringence_at_589_nm": 0.046, "abbe_number": 26, "onset_of_direct_absorption_at_1_per_μm_eV": 4.22, "onset_above_band_gap_eV": 1.0, "onset_of_direct_absorption_at_10_per_μm_eV": 4.95, "direct_absorption_at_589_nm_per_μm": 0, "efficiency_of_an_ideal_solar_cell_0.5_μm_thick_by_direct_absorption_percent": 0.0}, "measured": ["Measured: refractive index 2.8 (at 589 nm, in the basal plane, 300 K)."], "ground_state": {"method": "r²SCAN", "program": "dft", "energy_above_hull_meV_per_atom": 0, "magnetic_order": "none"}, "notes_on_the_results": {"notes": ["Every transition is moved up by 0.74 eV, which makes the least direct gap 3.48 eV, as in HSE06. The band gap in HSE06 is 3.22 eV, and without phonons nothing is absorbed between the two.", "The transition across r²SCAN's least direct gap, at the zone-boundary point k = (0.5, 0, 0.5), is forbidden or nearly so: its Kane energy 2|p|²/m is under 0.01 eV. The first transition at that point whose mean Kane energy is 1 eV or more lies 2.08 eV higher.", "Direct absorption that is under 1 per μm, but can still matter in a thick piece, begins at the least direct gap of 3.48 eV.", "Some polarisation reaches 1 per μm at 4.05 eV, and at 4.54 eV all of them do, a spread of 0.50 eV. By axis, it is first reached at 4.54 eV across c and 4.05 eV along c.", "Up to 10 eV, the mean ε₂, smoothed, has a peak of 14 at 7.6 eV."]}, "run_times": {"this_property": ["HSE06 single point with band energies (14 atoms, 80 k-points, bands at 4 k-points): 18 s on 16 vCPUs (AMD EPYC).", "r²SCAN single point with independent-particle optics, 2 runs (14 atoms, 175 k-points): 7 s (1 k-point for the optics, 20 empty bands) and 2.8 min (33 empty bands) on 4 vCPUs (Intel Xeon).", "Together these used 17 vCPU-minutes."]}}